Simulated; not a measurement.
{"formula": "NaPbVF6", "space_group": "P-31c", "property": "effective masses", "method": {"name": "r²SCAN+U without spin–orbit coupling or phonons, as the bare bands' conductivity masses, averaged over each edge's carriers at 300 K", "program": "The DFT code and BoltzTraP2 26.3.1"}, "notes": ["A carrier's mass is the harmonic mean over directions.", "The distance to the next band is the least at one k-point, among the states within 0.1 eV of the edge.", "A density-of-states mass is that of one band with both spins which would hold as many carriers.", "Spin–orbit coupling on its heavy atoms can change the masses markedly.", "The moments are held in their order, which a real crystal may have lost at 300 K. Another order, even of nearly the same energy, can halve or double a heavy mass.", "Values are capped at 50 mₑ. A heavier mass is only rough, and the interpolation's noise can make it far too light.", "These masses can depend strongly on the U, and with the same U two codes differed by a quarter in one of our tests. Real carriers in such a crystal may hop as small polarons, which are left out.", "Coordinates of k are in the reciprocal axes of the conventional cell.", "The remaining notes are on the crystal's structure and ground state.", "In our tests on five chlorides and bromides, the gap in r²SCAN with a U was up to 1.5 eV too narrow. We have tested no fluoride, whose gap may be several eV too narrow.", "r²SCAN+U can choose the wrong magnetic order, or give one to a crystal that really has none."], "caution": "Some of these results are doubtful; see the notes after them.", "values": {"electron_mass_mₑ": "over 50", "electron_masses_by_direction_mₑ": {"in the ab plane": "over 50", "along c": "over 50"}, "electron_density_of_states_mass_mₑ": 23, "effective_density_of_conduction_states_at_300_K_per_cm3": 2.7e+21, "conduction_bottom_at": "M", "distance_to_the_next_conduction_band_of_its_spin_eV": 0.0, "distance_to_the_conduction_bottom_of_the_other_spin_eV": 1.2, "hole_mass_mₑ": 5.3, "hole_masses_by_direction_mₑ": {"in the ab plane": 6.6, "along c": 3.8}, "hole_density_of_states_mass_mₑ": 4.2, "effective_density_of_valence_states_at_300_K_per_cm3": 2.1e+20, "valence_top_at": "near k = (0.66, −0.33, 0.21)", "distance_to_the_next_valence_band_of_its_spin_eV": 0.02, "distance_to_the_valence_top_of_the_other_spin_eV": 2.11}, "structure": {"cell": {"a": 5.587, "c": 10.096}, "sites": [["Na", "2c", "1/3", "2/3", 0.25], ["Pb", "2b", 0, 0, 0], ["V", "2d", "2/3", "1/3", 0.25], ["F", "12i", 0.0422, 0.3811, 0.6415]], "relaxed_in": "r²SCAN+U (U = 1 eV on V)", "starting_structure": "a calculated one from the Alexandria database"}, "ground_state": {"method": "r²SCAN+U", "program": "dft", "energy_above_hull_meV_per_atom": 14, "magnetic_order": "ferromagnetic", "kind_of_order_is_decided_in_this_method": false}, "notes_on_the_results": {"notes": ["Electrons, whose edge lies at M: 160 mₑ in the ab plane and 60 along c, with a harmonic mean of 100. Their density-of-states mass, that of one band with both spins which would hold as many carriers as all their valleys do, is 22.7 mₑ. At the edge's own wavevector, the next band of its spin lies 0.06 eV higher. Among the states within 0.1 eV of the edge, that vertical distance falls to zero. The other spin's edge lies about 1.20 eV higher.", "The gap of these bands, 1.79 eV, is well under HSE06's, 3.54, but HSE06 can overstate the gaps of such compounds, so either may be the nearer.", "The remaining notes are on the crystal's structure and ground state.", "Another structure of this formula, one built by analogy with a form of NaSrVF₆, in space group P2_12_12_1, lies 12 meV per atom below the crystal.", "The magnetic order is undecided, since the lowest states are too close to rank with confidence.", "The gap depends on the order: in r²SCAN+U and on the same k-points, another state, with opposed spins and no net moment, has a gap that is 0.13 eV wider."], "on_the_method": {"known_error": "We have no test on magnets or on bands as narrow as its electrons' and holes', whose masses depend strongly on the functional and the U, and whose real carriers often hop as small polarons."}}, "run_times": {"this_property": ["r²SCAN+U single point with band energies, 6 runs (18 atoms, 196 k-points, spin-polarised): from 20 s (bands at 1 k-point) to 51 s (bands at 320 k-points) on 16 vCPUs (Intel Xeon), summing to 3.5 min.", "BoltzTraP2, band interpolation and Boltzmann transport (18 atoms, 6 bands, 194 irreducible k-points): 7 s on 4 vCPUs (AMD EPYC).", "Together these used 56 vCPU-minutes."]}}